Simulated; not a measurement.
{"formula": "LaY2MgCo", "space_group": "P4/mmm", "property": "Bader charges", "method": {"name": "r²SCAN, with Bader's analysis of the density", "program": "our DFT code", "known_error": "In our tests on over 100 crystals, our DFT code's and VASP's mean charges of an element differed by 0.01 e in the median, and by about 0.3 e at most, in perchlorates, where our DFT code's match a calculation with all the electrons."}, "notes": ["A Bader charge is not an oxidation state: in a salt it's usually smaller, and in an alloy it also counts how the atoms share the space.", "Our own script averages the atoms' charges, and gives any maximum of the density on a bond between two like atoms of a non-metal or metalloid to those atoms.", "Electrons between the atoms, as in an electride, count as an atom's unless the density has a maximum there.", "The remaining notes are on the crystal's structure and ground state.", "r²SCAN puts the magnetic metals Cr, Fe and Co too low in energy beside many of their compounds, so one that has been made can seem unstable, most of all where that element is among its competing phases."], "caution": "The crystal's structure or ground state is in some doubt; see the notes after the results.", "values": {"mean_charges_e": {"La": 0.81, "Y": 1.17, "Mg": -0.93, "Co": -2.22}, "mean_basin_volumes_Å3": {"La": 29.3, "Y": 23.7, "Mg": 40.9, "Co": 29.9}}, "structure": {"cell": {"a": 5.344, "c": 5.165}, "sites": [["La", "1a", 0, 0, 0], ["Y", "2e", 0, 0.5, 0.5], ["Mg", "1c", 0.5, 0.5, 0], ["Co", "1b", 0, 0, 0.5]], "relaxed_in": "r²SCAN", "starting_structure": "a calculated one from the Alexandria database"}, "ground_state": {"method": "r²SCAN", "program": "our DFT code", "energy_above_hull_meV_per_atom": 114, "magnetic_order": "ferromagnetic", "kind_of_order_is_decided_in_this_method": false}, "notes_on_the_results": {"notes": ["The remaining notes are on the crystal's structure and ground state.", "The magnetic order is undecided, since the lowest states are too close to rank with confidence. DFT often gives a metal weak moments that the real one lacks, so this one's may not be real."]}, "run_times": {"this_property": ["Our DFT code, r²SCAN single point with Bader charges (5 atoms, 588 k-points, spin-polarised): 1.7 min on 4 vCPUs (Intel Xeon)."]}}